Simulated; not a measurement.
{"material": "amorphous Pb₅₀Ba₄₀Bi₁₀ oxide", "nominal_atomic_percent": {"Ba": 19.51, "Bi": 4.88, "O": 51.22, "Pb": 24.39}, "how_its_cells_were_made": "The learned potential PET-MAD-S 1.6 cooled 6 melts of about 100 atoms (starting temperature 3900 to 4500 K) at 86 to 98 K/ps, with its pressure corrected to DFT's, to 45% of their starting temperature, and then to 300 K in a few ps. VASP, in r²SCAN+rVV10 without spin, then relaxed each glass's atoms and volume at 0 K. Springs kept the hot anions from pairing. So fast a quench leaves more disorder than a real glass has, and the composition may really crystallise or unmix.", "cell": "Number 1 of 6. One cell's values scatter about the glass's.", "atoms_in_the_cell": {"Ba": 19, "Bi": 4, "O": 49, "Pb": 24}, "structure": {"method": "A learned potential's quench, last relaxed in r²SCAN+rVV10 by our DFT code.", "cubic_cell_side_angstrom": 13.006, "positions_angstrom": {"Ba": [[4.21, 0.35, 6.17], [11.44, 4.13, 0.18], [10.04, 6.41, 2.96], [4.91, 8.73, 6.61], [11.63, 12.82, 7.31], [4.71, 11.34, 9.63], [9.4, 2.38, 8.1], [12.31, 4.2, 9.73], [0.39, 8.16, 1.72], [10.35, 2.41, 4.12], [0.88, 6.71, 5.93], [6.96, 3.2, 4.25], [3.14, 8.34, 11.7], [4.95, 1.99, 12.01], [8.9, 1.37, 11.65], [4.63, 4.84, 1.57], [6.44, 8.53, 2.12], [4.02, 11.36, 0.21], [6.84, 0.29, 1.93]], "Bi": [[7.94, 4.33, 0.85], [0.63, 12.8, 4.04], [10.65, 5.43, 6.63], [10.26, 7.53, 12.07]], "O": [[1.7, 8.43, 4.11], [3.02, 3.18, 0.42], [9.69, 5.99, 0.25], [6.89, 5.99, 1.51], [6.26, 12.69, 11.81], [11.97, 9.82, 3.14], [9.92, 12.2, 12.67], [5.5, 9.52, 11.85], [6.62, 10.88, 1.22], [5.55, 1.02, 4.08], [2.38, 0.69, 4.54], [8.95, 5.04, 8.38], [10.11, 0.1, 9.63], [6.32, 2.92, 1.34], [8.97, 4.11, 2.63], [10.96, 8.5, 0.76], [2.83, 9.27, 1.31], [2.64, 10.73, 10.88], [4.81, 6.47, 11.16], [12.01, 6.53, 11.4], [9.3, 0.13, 3.08], [8.95, 4.46, 5.66], [10.25, 2.01, 0.8], [9.5, 0.86, 6.05], [1.08, 12.31, 8.62], [4.09, 0.51, 1.31], [11.84, 2.57, 7.7], [4.92, 8.78, 9.09], [12.53, 5.79, 2.24], [0.57, 3.31, 11.86], [3.31, 3.82, 10.59], [12.51, 1.22, 5.08], [7.06, 2.83, 10.24], [4.69, 9.05, 3.99], [10.06, 3.55, 10.77], [3.53, 6.7, 5.89], [0.48, 11.5, 5.7], [3.78, 11.07, 7.12], [2.01, 5.07, 4.24], [2.44, 0.77, 11.3], [5.1, 4.78, 4.1], [12.14, 4.43, 5.12], [10.19, 10.64, 5.63], [6.56, 3.17, 7.05], [12.58, 6.28, 8.14], [4.24, 1.24, 8.9], [8.75, 8.69, 3.43], [10.45, 7.26, 5.56], [1.91, 6.42, 10.11]], "Pb": [[0.41, 2.87, 6.29], [0.12, 7.64, 9.71], [1.5, 1.66, 0.16], [7.26, 5.24, 6.99], [6.35, 1.6, 8.59], [8.83, 8.82, 5.61], [8.6, 12.26, 5.0], [3.72, 4.47, 5.68], [7.35, 10.84, 12.21], [10.95, 0.12, 1.41], [2.9, 10.18, 3.35], [10.02, 10.09, 2.12], [3.77, 1.82, 2.97], [10.53, 11.36, 10.77], [12.17, 9.59, 5.24], [8.27, 4.78, 10.51], [2.33, 2.1, 9.48], [0.99, 12.04, 10.79], [3.88, 5.62, 9.37], [2.09, 4.86, 12.18], [1.72, 10.55, 7.51], [6.34, 7.95, 10.48], [0.44, 4.11, 3.16], [3.46, 7.07, 3.68]]}}, "density": {"method": "The volume that VASP's r²SCAN+rVV10 gave after the learned potential's quench.", "known_error": "It was 4% from the measured density (root mean square) in 45 oxide glasses and dense films.", "g_per_cm3": 6.95}, "thermal_conductivity": {"method": "Calculated by the harmonic theory of Allen and Feldman, in r²SCAN+rVV10 without spin, by our plane-wave PAW DFT code. That relaxed the cell's atoms again at its volume, to 0.003 eV/Å, and found its force constants by perturbation theory, at 500 eV and Γ. They were interpolated to 4×4×4 wavevectors, with the long-ranged forces of the Born charges. A mode's diffusivity sums its couplings to the others by the heat flux, and we gave that sum's delta function a Gaussian's standard deviation of 0.53 meV, which is four spacings of the lower half of the modes. The modes have Bose–Einstein statistics, and the structure is frozen at every temperature. Anharmonicity, the long free paths of sound waves, any electrons' heat and a film's interfaces are left out.", "known_error": "It usually reads low, and it failed its check on films. For about 55 bulk oxide glasses at room temperature, it gave a median 0.8 of the measured value, and 0.65 to 1.1 for eight in ten. About a quarter of those were measured as diffusivities, which we multiplied by our own heat capacities. For 19 oxide and nitride films the median was 0.8 too, but that range was 0.5 to 1.6, and it predicted the changes between one laboratory's films no better than assuming none. In–Zn and In–Ga–Zn oxides read 0.45 to 0.75, and no oxide of Hf or Zr could be checked. Other temperatures are nearly unchecked, and the cold values can be much lower still, as Si₃N₄'s was at 100 K.", "cautions": ["Some of these results are doubtful; see the notes after them."], "at_300_k_w_per_m_k": 0.328, "along_x_y_and_z_at_300_k_w_per_m_k": [0.315, 0.322, 0.347], "by_temperature_w_per_m_k": {"100 K": 0.216, "150 K": 0.262, "200 K": 0.294, "250 K": 0.314, "300 K": 0.328, "400 K": 0.344, "500 K": 0.353, "600 K": 0.358}, "notes_on_the_results": {"cautions": ["In this cell, the Bragg reflections are near or over our limit for a glass, so there may be some crystalline order.", "In this cell, some interpolated modes away from Γ are imaginary, and are left out."]}}, "dielectric_response": {"method": "Perturbation theory in r²SCAN+rVV10 by our DFT code, on a shifted 2×2×2 mesh, with the ions' part from the harmonic modes at Γ. One soft mode can dominate that part in a cell.", "known_error": "These weren't themselves checked against measurements. In 356 oxide cells both constants were a median 2% above those of a method in VASP, whose static constant erred by about 25% against measured oxides. That one was 1.6 to 1.8 times too high for five of nine films with much La or Zr, and only 0.4 to 0.6 of the four highest measured constants, those of Nb₂O₅, SrTa₂O₆, LaLuO₃ and a bismuth borate.", "electronic_dielectric_constant": 4.56, "static_dielectric_constant": 18.0, "mean_born_charges_e": {"Ba": 2.74, "Bi": 3.37, "O": -2.47, "Pb": 2.31}}, "run_times": ["r²SCAN+rVV10 relaxation, perturbation theory with a field and Allen–Feldman sums in our DFT code (96 atoms): 1,856 s on 16 vCPUs (AMD EPYC)."]}